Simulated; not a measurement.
{"formula": "Zn5Te4Se", "space_group": "P3m1", "property": "lattice thermal conductivity", "of": {"temperature_K": 300}, "method": {"name": "the phonons' Boltzmann equation with three-phonon, four-phonon and isotope scattering, and wave-like tunnelling between branches, on forces from r²SCAN+rVV10", "program": "The DFT code, phono3py 4.13 and FourPhonon 1.3, with our own scripts for the force constants", "known_error": "In our test of r²SCAN near 300 K on 44 crystals that are bonded in three dimensions, it lay typically 13% above single crystals' measured values and 50% above polycrystals', and one in ten was off by a factor of 2."}, "notes": ["Te and Se are ordered here on sites with like surroundings, over which a real sample may mix them at random. The conductivity is the ordered model's. Scattering by disorder is left out, so the disordered alloy's may be several times lower, above all where it mixes unlike masses.", "The conductivity is a mean over directions, for the perfect lattice as it is at 0 K, whether or not that survives to this temperature.", "The force constants were fitted to the forces in 70 randomly displaced supercells, with Born charges found by perturbation theory with r²SCAN.", "The strongest bonds set the cubic forces' share, which says little of a loosely held atom.", "The carriers' medians are weighted by the heat that each mode carries, and that of the free path needn't be the product of the other two. These medians follow whichever modes still carry the heat, so more scattering can raise them.", "Branches are counted from the lowest at each wavevector.", "The phonons' mesh has 363 wavevectors, and a listed mode's share of the heat is that of all its equivalent wavevectors together. The modes nearest Γ also stand for the longer waves that the mesh misses, so their shares, and those of the lowest frequencies, depend on the mesh. The four-phonon rates are sampled at random, so the lifetime and share of a mode that is scattered mostly that way can be far off.", "Tunnelling between branches is in the conductivity, and is left out of the shares of the heat and of the medians.", "The grains' walls are taken to scatter every phonon. The values by axis within one grain have the bulk crystal's tunnelling.", "An element's sites are numbered in the order in which the structure lists them.", "Wavevectors q are in the reciprocal axes of the conventional cell.", "The values leave out spin–orbit coupling.", "The remaining notes are on the crystal's structure and ground state.", "Without spin–orbit coupling, a narrow gap in r²SCAN+rVV10 of a compound of Sb, Te, Hg or Tl can be too wide as well as too narrow.", "With spin–orbit coupling a gap in r²SCAN+rVV10 is usually too narrow, so it needn't be nearer the real one than the gap without."], "caution": "Some of these results are doubtful; see the notes after them.", "values": {"conductivity_W_per_m_K": 9.8, "conductivity_by_axis_W_per_m_K": {"a": 11, "b": 11, "c": 7.8}, "isotopically_pure_conductivity_W_per_m_K": 10, "conductivity_in_100_nm_grains_W_per_m_K": 4.5, "conductivity_by_axis_within_one_100_nm_grain_W_per_m_K": {"a": 5.3, "b": 5.3, "c": 2.9}, "frequency_below_which_heat_is_carried_in_100_nm_grains_cm-1": {"50%": 51, "90%": 95}, "percent_of_heat_by_the_lowest_three_branches_in_100_nm_grains": 19, "lattice_thermal_diffusivity_mm2_per_s": 6.6, "isochoric_heat_capacity_MJ_per_m3_K": 1.48, "heat_carriers": {"median_free_path_nm": 160, "median_speed_km_per_s": 1.9, "median_lifetime_ps": 78, "percent_of_heat_capacity_that_carries_half_the_heat": 1.2}, "frequency_below_which_heat_is_carried_cm-1": {"50%": 37, "90%": 73}, "percent_of_heat_by_frequency_cm-1": {"0 to 20": 19, "20 to 30": 12, "30 to 40": 27, "40 to 50": 13, "50 to 60": 11, "60 to 70": 8, "70 to 80": 4, "80 to 90": 1, "90 to 100": 2, "over 100": 4}, "percent_of_heat_by_branch": {"1": 13, "2": 13, "3": 6, "4": 7, "5": 6, "6": 4, "7 to 60": 52}, "modes_that_carry_the_most_heat": [{"branch": 7, "at": "q = (1/11, 0, 0)", "equivalent_wavevectors": 6, "frequency_cm-1": 32, "speed_km_per_s": 3.8, "lifetime_ps": 98, "percent_of_heat": 4.4}, {"branch": 7, "at": "q = (0, 1/11, 1/3)", "equivalent_wavevectors": 6, "frequency_cm-1": 34, "speed_km_per_s": 3.5, "lifetime_ps": 85, "percent_of_heat": 2.9}, {"branch": 1, "at": "q = (1/11, 0, 0)", "equivalent_wavevectors": 6, "frequency_cm-1": 16, "speed_km_per_s": 1.9, "lifetime_ps": 250, "percent_of_heat": 2.8}, {"branch": 2, "at": "q = (0, 1/11, 1/3)", "equivalent_wavevectors": 6, "frequency_cm-1": 18, "speed_km_per_s": 2.0, "lifetime_ps": 240, "percent_of_heat": 2.7}, {"branch": 2, "at": "q = (1/11, 0, 1/3)", "equivalent_wavevectors": 6, "frequency_cm-1": 18, "speed_km_per_s": 2.0, "lifetime_ps": 240, "percent_of_heat": 2.7}, {"branch": 5, "at": "q = (0, 0, 1/3)", "equivalent_wavevectors": 2, "frequency_cm-1": 14, "speed_km_per_s": 4.4, "lifetime_ps": 430, "percent_of_heat": 2.4}, {"branch": 11, "at": "q = (1/11, 0, 1/3)", "equivalent_wavevectors": 6, "frequency_cm-1": 40, "speed_km_per_s": 3.6, "lifetime_ps": 97, "percent_of_heat": 1.9}, {"branch": 10, "at": "q = (0, 0, 1/3)", "equivalent_wavevectors": 2, "frequency_cm-1": 28, "speed_km_per_s": 4.3, "lifetime_ps": 180, "percent_of_heat": 1.7}], "heat_capacity_weighted_anharmonic_linewidth_percent_of_frequency": 1.1, "cubic_forces_at_classical_thermal_displacements_percent_of_harmonic": 22, "four_phonon_percent_of_heat_carrying_phonons_scattering": 16, "tunnelling_percent_of_conductivity": 2}, "structure": {"cell": {"a": 4.231, "c": 34.802}, "sites": [["Zn", "1a", 0, 0, 0], ["Zn", "1a", 0, 0, 0.193], ["Zn", "1a", 0, 0, 0.3863], ["Zn", "1a", 0, 0, 0.5911], ["Zn", "1a", 0, 0, 0.7955], ["Zn", "1b", "1/3", "2/3", 0.1024], ["Zn", "1b", "1/3", "2/3", 0.2957], ["Zn", "1b", "1/3", "2/3", 0.4888], ["Zn", "1b", "1/3", "2/3", 0.6933], ["Zn", "1b", "1/3", "2/3", 0.8978], ["Te", "1a", 0, 0, 0.0756], ["Te", "1a", 0, 0, 0.2689], ["Te", "1a", 0, 0, 0.4622], ["Te", "1a", 0, 0, 0.6666], ["Te", "1a", 0, 0, 0.8711], ["Te", "1b", "1/3", "2/3", 0.5644], ["Te", "1b", "1/3", "2/3", 0.7689], ["Te", "1b", "1/3", "2/3", 0.9733], ["Se", "1b", "1/3", "2/3", 0.1728], ["Se", "1b", "1/3", "2/3", 0.3661]], "relaxed_in": "r²SCAN+rVV10", "starting_structure": "a calculated one from the Alexandria database"}, "ground_state": {"method": "r²SCAN+rVV10", "program": "dft", "energy_above_hull_meV_per_atom": 23, "magnetic_order": "none"}, "notes_on_the_results": {"notes": ["The conductivity would be 21% higher without four-phonon scattering, and 2% lower in the relaxation-time approximation.", "Our own correction for the longest sound waves, which phono3py's mesh samples poorly, gives 8% of the conductivity.", "Tunnelling isn't calculated again for the mean values without four-phonon scattering, with one isotope of each element and in grains, but is held at 0.18 W/(m K).", "By the fitted force constants, the lowest optical mode at Γ is 17 cm⁻¹, moving the atoms mostly perpendicular to c, with 60% of its kinetic energy on Te (14% on Te6 and 13% on Te1) and 35% on Zn; and the lowest mode of the waves that double the cell, at A, is 9 cm⁻¹, moving the atoms mostly perpendicular to c, with 64% of its kinetic energy on Te (14% on Te7 and 13% on Te5) and 34% on Zn. Under 40 cm⁻¹ the fit can be off by tens of cm⁻¹, and can hide a weak instability.", "In its harmonic spectrum, by frozen waves, a mode at Γ or on the zone's boundary is too soft, beside the calculation's noise, to be sure of its frequency or that it's real.", "The remaining notes are on the crystal's structure and ground state.", "The ground state's band edges weren't searched for again with spin–orbit coupling, so its gap with that may be too wide."]}, "run_times": {"this_property": ["Drawing of randomly displaced supercells: 2 s on 4 vCPUs (Intel Xeon).", "r²SCAN+rVV10 single point, 74 runs: from 23 s (60 atoms, 8 k-points) to 2.0 min (100 atoms, 12 k-points) on 16 vCPUs (AMD EPYC), summing to 56 min.", "r²SCAN DFPT permittivity and Born charges with their ground state (20 atoms, 64 k-points, 242-point k-mesh for the density and further k-points of its own for the field's response): 10 s on one H100 GPU.", "phono3py and FourPhonon, phonon Boltzmann transport with three-phonon scattering and randomly sampled four-phonon processes, after a fit of force constants to given forces (20 atoms, 363 three-phonon q-points): 7.4 min on 16 vCPUs (AMD EPYC).", "Together these used 17 vCPU-hours and 10 s of an H100."]}}